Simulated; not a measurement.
{"material": "amorphous Ga₂₉In₂₉Sn₂₈Hf₁₄ oxide", "family": "amorphous oxide semiconductors", "design": {"base": "Ga", "second": "In", "second_percent": 29, "third": "Hf", "third_percent": 14, "fourth": "Sn", "fourth_percent": 28}, "nominal_atomic_percent": {"Ga": 10.7, "Hf": 5.17, "In": 10.7, "O": 63.1, "Sn": 10.33}, "method": "One cell of this glass, which learned potentials quenched from the melt and DFT then relaxed. One cell's values scatter about the glass's. Springs kept the hot anions from pairing. So fast a quench leaves more disorder than a real glass has, and the composition may really crystallise or unmix. VASP then calculated the cells in r²SCAN+rVV10 at one k-point, without spin. A cell counts as relaxed if no force is over 0.15 eV/Å. A learned potential proposes how the ions follow a strain or a field, and directions in which it slides are pinned. That can leave one cell's modulus a fifth too high. The moduli are Voigt's averages, an upper bound. Neighbours are counted within 1.32 times the cation's usual distance to its three nearest anions, and their means are over the cations. The mean bond length averages each kind of bond's median. The formation energy is from the elements' crystals and molecules, whose runs had their own cutoff and k-meshes, with no correction. The electrons' responses are plain r²SCAN's. ε∞ is from our DFT code, by perturbation theory on a 3×3×3 mesh, with the cells as VASP had relaxed them. The ions' part of κ is VASP's, with Born charges from a finite field at one k-point. The spectrum is VASP's, of independent electrons on a 3×3×3 mesh, with the empty bands raised by HSE06's shift. Tauc's line is fitted where α is 30,000 to 200,000 per cm, and no gap is given where it ends well below the cells' lowest transitions. The index is at 633 nm, from our DFT code's ε∞, with that spectrum's dispersion.", "check_against_measurements": {"summary": "Against measurements on dense films and bulk glasses of oxides and oxynitrides, this method's mean error, and its root-mean-square error in a change, were: density 1% low and 5% (45 cases); Young's modulus 18% low and 21% (29 cases); index 1% high and 3% (34 cases); dielectric constant κ 3% low and 37% (76 cases); Tauc gap 13% low and 23% (31 cases, and 1 with no value). Over amorphous materials of all sorts, they were 1% high and 2% for 50 bond lengths, and 1% high and 13% for 53 coordination numbers. No formation energy or thermal conductivity was compared. Those cases had ε∞ from VASP's finite field at one k-point, so the index and κ with our DFT code's ε∞ haven't been compared with measurements.", "properties": {"density": {"bar": "met", "least_change_taken_as_resolved": "12%"}, "Young's modulus": {"bar": "missed, with an error in a change of 21% (23% among films), against a bar of 11% and 64% for predicting no change", "least_change_taken_as_resolved": "26%"}, "refractive index": {"bar": "missed, with an error in a change of 4.1% among films, against a bar of 3.5% and 19% for predicting no change", "least_change_taken_as_resolved": "7%"}, "dielectric constant κ": {"bar": "missed, with an error in a change of 37% (45% among films), against a bar of 15% and 90% for predicting no change", "least_change_taken_as_resolved": "57%"}, "mean bond length": {"bar": "missed, with an error in a change of 2.7% among films, against a bar of 2% and 22% for predicting no change", "least_change_taken_as_resolved": "4%"}, "mean coordination number": {"bar": "missed, with an error in a change of 13% (15% among films), against a bar of 10% and 69% for predicting no change", "least_change_taken_as_resolved": "17%"}}}, "atoms_in_the_cell": {"Ga": 11, "Hf": 5, "In": 11, "O": 65, "Sn": 11}, "density_g_per_cm3": 6.788, "youngs_modulus_gpa": 121.555, "mean_coordination": 5.605, "mean_bond_length_angstrom": 2.069, "formation_energy_ev_per_atom": -2.099, "static_dielectric_constant": 15.119, "refractive_index": 2.085, "bulk_modulus_gpa": 112.646, "shear_modulus_gpa": 46.038, "electronic_dielectric_constant": 4.177, "hse06_gap_between_levels_at_gamma_ev": 2.86, "failures": [], "structure_from_the_learned_potential": {"cubic_cell_side_angstrom": 10.887, "positions_angstrom": {"Ga": [[5.828, 6.026, 4.557], [10.526, 4.416, 5.167], [7.765, 1.482, 0.85], [6.365, 2.819, 5.782], [0.874, 5.791, 2.446], [4.903, 0.801, 3.27], [8.365, 9.898, 9.807], [3.349, 1.628, 5.424], [7.197, 3.785, 2.938], [9.719, 10.522, 1.849], [0.803, 8.733, 3.553]], "Hf": [[4.507, 7.846, 8.454], [7.356, 4.473, 10.817], [5.192, 10.284, 0.256], [0.181, 7.268, 6.596], [8.937, 7.414, 0.572]], "In": [[1.218, 2.798, 7.704], [7.219, 9.424, 3.448], [9.044, 1.276, 4.727], [6.424, 1.253, 8.518], [6.863, 8.794, 6.552], [4.714, 2.382, 0.399], [8.504, 6.599, 8.212], [0.339, 0.993, 10.262], [3.043, 5.135, 5.484], [10.504, 2.969, 1.945], [8.99, 2.978, 8.206]], "O": [[3.065, 1.395, 3.584], [7.767, 1.933, 6.915], [7.498, 2.665, 4.304], [4.699, 4.359, 4.257], [6.354, 6.922, 7.776], [5.184, 9.944, 3.966], [2.494, 9.459, 3.573], [4.804, 0.973, 9.801], [1.617, 0.884, 8.55], [5.36, 4.153, 9.821], [7.046, 6.363, 0.67], [8.759, 7.977, 2.602], [8.317, 3.366, 1.51], [0.165, 9.122, 7.691], [6.454, 4.791, 5.958], [2.954, 10.828, 6.1], [10.467, 0.569, 6.058], [7.452, 10.25, 8.043], [8.204, 8.046, 9.704], [9.638, 0.187, 9.026], [0.218, 10.447, 3.023], [2.608, 3.101, 6.168], [6.991, 7.647, 4.752], [10.585, 3.023, 9.497], [2.1, 8.297, 6.263], [10.366, 2.843, 4.0], [2.661, 8.71, 9.019], [1.087, 5.586, 5.815], [8.003, 10.228, 5.383], [2.244, 4.973, 3.343], [1.857, 4.227, 9.089], [9.344, 9.426, 0.507], [1.277, 10.133, 0.484], [3.731, 8.706, 0.792], [3.838, 0.484, 1.397], [10.595, 6.136, 8.278], [5.824, 3.948, 1.617], [10.395, 3.38, 6.713], [9.374, 5.855, 5.901], [2.137, 6.268, 10.642], [6.319, 9.052, 1.526], [6.061, 1.303, 1.787], [5.395, 2.853, 7.439], [10.834, 7.317, 10.737], [4.691, 6.631, 10.141], [7.492, 2.5, 10.06], [0.467, 4.631, 1.074], [8.937, 8.192, 6.911], [7.333, 5.506, 3.493], [10.252, 5.436, 3.456], [7.699, 4.692, 8.64], [9.144, 5.427, 10.622], [10.547, 7.994, 4.734], [5.159, 1.607, 4.991], [1.234, 1.804, 1.207], [4.257, 6.918, 5.166], [4.817, 9.063, 6.825], [3.93, 5.677, 7.847], [9.639, 1.247, 0.873], [4.716, 6.5, 2.56], [1.152, 7.576, 2.147], [5.456, 9.056, 9.624], [7.142, 0.04, 10.692], [3.317, 3.879, 0.721], [8.323, 0.25, 2.871]], "Sn": [[8.848, 6.745, 4.18], [1.813, 8.226, 0.153], [0.285, 5.29, 10.05], [3.719, 8.958, 5.102], [9.391, 10.233, 7.113], [3.987, 4.674, 2.436], [5.341, 7.412, 0.963], [2.025, 0.255, 2.21], [3.486, 5.028, 9.855], [5.801, 4.831, 7.825], [1.925, 9.995, 7.602]]}}, "structure_relaxed_by_dft": {"cubic_cell_side_angstrom": 10.882, "positions_angstrom": {"Ga": [[5.831, 6.023, 4.56], [10.52, 4.417, 5.176], [7.768, 1.461, 0.876], [6.385, 2.806, 5.787], [0.871, 5.797, 2.448], [4.909, 0.804, 3.273], [8.345, 9.89, 9.784], [3.356, 1.638, 5.43], [7.201, 3.781, 2.936], [9.727, 10.501, 1.832], [0.8, 8.745, 3.567]], "Hf": [[4.499, 7.829, 8.431], [7.348, 4.46, 10.813], [5.176, 10.263, 0.243], [0.176, 7.28, 6.6], [8.915, 7.406, 0.567]], "In": [[1.213, 2.796, 7.699], [7.215, 9.427, 3.429], [9.065, 1.267, 4.705], [6.404, 1.245, 8.519], [6.873, 8.796, 6.543], [4.712, 2.375, 0.406], [8.496, 6.584, 8.189], [0.346, 0.992, 10.259], [3.041, 5.143, 5.505], [10.506, 2.965, 1.939], [8.982, 2.949, 8.236]], "O": [[3.068, 1.419, 3.58], [7.769, 1.92, 6.921], [7.509, 2.648, 4.297], [4.701, 4.347, 4.267], [6.344, 6.914, 7.761], [5.185, 9.93, 3.957], [2.496, 9.477, 3.584], [4.78, 0.969, 9.796], [1.618, 0.886, 8.547], [5.357, 4.154, 9.818], [7.037, 6.355, 0.664], [8.766, 7.988, 2.593], [8.322, 3.36, 1.505], [0.168, 9.136, 7.687], [6.466, 4.781, 5.959], [2.973, 10.827, 6.107], [10.49, 0.577, 6.049], [7.44, 10.248, 8.03], [8.197, 8.027, 9.684], [9.619, 0.222, 9.012], [0.215, 10.465, 3.034], [2.601, 3.113, 6.17], [6.992, 7.654, 4.744], [10.587, 3.03, 9.519], [2.099, 8.292, 6.259], [10.371, 2.841, 3.999], [2.659, 8.7, 9.011], [1.08, 5.599, 5.818], [8.027, 10.233, 5.357], [2.242, 4.977, 3.357], [1.862, 4.228, 9.074], [9.335, 9.413, 0.483], [1.265, 10.13, 0.497], [3.725, 8.694, 0.79], [3.83, 0.473, 1.389], [10.598, 6.152, 8.283], [5.818, 3.948, 1.619], [10.376, 3.386, 6.73], [9.36, 5.873, 5.915], [2.139, 6.261, 10.644], [6.315, 9.035, 1.514], [6.051, 1.305, 1.794], [5.382, 2.847, 7.437], [10.823, 7.298, 10.754], [4.684, 6.627, 10.125], [7.477, 2.487, 10.062], [0.462, 4.632, 1.077], [8.946, 8.201, 6.912], [7.341, 5.507, 3.493], [10.241, 5.442, 3.462], [7.692, 4.681, 8.644], [9.138, 5.416, 10.618], [10.526, 8.009, 4.74], [5.171, 1.593, 5.002], [1.253, 1.816, 1.206], [4.256, 6.919, 5.166], [4.825, 9.062, 6.818], [3.922, 5.675, 7.835], [9.652, 1.237, 0.857], [4.713, 6.483, 2.559], [1.17, 7.586, 2.16], [5.446, 9.044, 9.603], [7.121, 0.032, 10.687], [3.314, 3.878, 0.722], [8.311, 0.263, 2.83]], "Sn": [[8.843, 6.753, 4.179], [1.802, 8.219, 0.156], [0.28, 5.276, 10.044], [3.725, 8.955, 5.099], [9.393, 10.25, 7.105], [3.978, 4.656, 2.45], [5.328, 7.396, 0.958], [2.026, 0.269, 2.216], [3.482, 5.024, 9.853], [5.797, 4.82, 7.822], [1.932, 9.998, 7.6]]}}, "run_times": ["r²SCAN response to a field in our DFT code, 3 runs (100 to 103 atoms): 33 to 35 s each on one H100."]}